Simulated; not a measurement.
{"formula": "La2Pt6InB", "space_group": "R-3m", "property": "Bader charges", "method": {"name": "r²SCAN, with Bader's analysis of the density", "program": "our DFT code", "known_error": "In our tests on over 100 crystals, our DFT code's and VASP's mean charges of an element differed by 0.01 e in the median, and by about 0.3 e at most, in perchlorates, where our DFT code's match a calculation with all the electrons."}, "notes": ["A Bader charge is not an oxidation state: in a salt it's usually smaller, and in an alloy it also counts how the atoms share the space.", "Our own script averages the atoms' charges, and gives any maximum of the density on a bond between two like atoms of a non-metal or metalloid to those atoms.", "Electrons between the atoms, as in an electride, count as an atom's unless the density has a maximum there.", "The values leave out spin–orbit coupling."], "structure": {"cell": {"a": 5.791, "c": 39.57}, "sites": [["La", "6c", 0, 0, 0.1098], ["La", "6c", 0, 0, 0.2792], ["Pt", "18h", 0.1552, 0.8448, 0.1968], ["Pt", "18h", 0.1619, 0.8381, 0.6359], ["In", "6c", 0, 0, 0.4191], ["B", "3a", 0, 0, 0], ["B", "3b", 0, 0, 0.5]], "relaxed_in": "r²SCAN", "starting_structure": "a calculated one from the Alexandria database"}, "values": {"mean_charges_e": {"La": 1.69, "Pt": -0.73, "In": 0.66, "B": 0.36}, "mean_basin_volumes_Å3": {"La": 20.6, "Pt": 21.4, "In": 16.5, "B": 5.5}}, "ground_state": {"method": "r²SCAN", "program": "our DFT code", "energy_above_hull_meV_per_atom": 28, "magnetic_order": "none"}, "run_times": {"this_property": ["Our DFT code, r²SCAN single point with Bader charges (20 atoms, 338 k-points): 28 s on 16 vCPUs (AMD EPYC)."]}}